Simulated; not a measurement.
{"material": "amorphous As₄₁Ge₁₈Te₄₁", "nominal_atomic_percent": {"As": 41.0, "Ge": 18.0, "Te": 41.0}, "how_its_cells_were_made": "A learned potential (a NEP) cooled 6 melts of about 100 atoms (starting temperature 1200 K) at 0.7 K/ps, under 0.3 GPa, and another, PET-MAD, annealed them. VASP, in r²SCAN+rVV10 without spin, then relaxed each glass's atoms and volume at 0 K. The melts were cooled under a load, which was chosen to bring six trial glasses near their measured densities. So fast a quench leaves more disorder than a real glass has, and the composition may really crystallise or unmix.", "cell": "Number 5 of 6. One cell's values scatter about the glass's.", "atoms_in_the_cell": {"As": 40, "Ge": 18, "Te": 40}, "structure": {"method": "A learned potential's quench, last relaxed in r²SCAN+rVV10 by our DFT code.", "cubic_cell_side_angstrom": 14.445, "positions_angstrom": {"As": [[7.31, 0.68, 0.32], [7.37, 1.89, 7.83], [7.56, 7.0, 12.11], [13.22, 0.7, 13.67], [13.7, 8.39, 5.96], [3.82, 5.14, 11.1], [9.07, 3.02, 6.3], [12.3, 9.44, 11.22], [0.78, 0.88, 6.17], [3.94, 6.24, 13.31], [11.13, 13.89, 1.57], [12.68, 8.3, 9.03], [4.9, 1.35, 11.45], [9.55, 1.76, 0.23], [8.8, 8.79, 13.3], [12.76, 12.63, 9.57], [6.24, 6.36, 14.1], [14.07, 5.88, 3.33], [7.98, 11.77, 3.32], [12.52, 10.1, 7.35], [3.97, 1.44, 13.71], [5.72, 2.5, 0.69], [1.58, 13.98, 4.25], [10.68, 7.8, 0.11], [5.21, 9.75, 6.96], [14.11, 0.62, 3.05], [5.8, 8.61, 11.05], [6.58, 6.37, 5.84], [14.29, 11.77, 7.84], [13.4, 11.66, 11.79], [7.84, 11.81, 0.89], [13.0, 12.84, 2.88], [0.54, 0.38, 11.92], [7.14, 4.11, 4.88], [0.73, 0.43, 0.79], [13.72, 0.49, 9.78], [6.88, 11.49, 6.43], [3.41, 11.21, 6.06], [2.12, 3.1, 3.05], [3.78, 8.53, 12.46]], "Ge": [[7.29, 12.26, 8.72], [7.32, 9.34, 0.9], [11.43, 1.86, 5.98], [6.25, 12.29, 12.53], [1.64, 10.5, 9.12], [3.5, 8.41, 3.74], [1.12, 7.86, 2.96], [9.66, 13.56, 3.52], [10.22, 11.96, 0.38], [1.71, 3.06, 5.48], [5.75, 3.61, 11.32], [6.7, 4.06, 13.53], [4.24, 5.61, 5.6], [9.31, 2.63, 2.52], [12.23, 7.38, 12.65], [4.18, 10.1, 9.27], [12.58, 3.7, 11.36], [9.95, 10.22, 11.57]], "Te": [[2.53, 0.11, 7.97], [8.55, 10.02, 9.39], [3.77, 3.52, 7.04], [7.31, 0.43, 12.07], [11.39, 1.57, 10.47], [6.16, 7.88, 3.69], [11.8, 7.05, 4.65], [4.86, 6.85, 9.4], [12.03, 10.05, 0.53], [7.8, 0.93, 3.81], [4.77, 9.91, 14.43], [11.09, 5.81, 10.91], [3.55, 0.9, 3.19], [1.75, 2.73, 11.64], [0.37, 12.3, 0.83], [11.65, 2.92, 3.52], [10.64, 4.6, 7.7], [0.99, 8.64, 0.42], [13.02, 3.3, 13.94], [4.59, 13.56, 6.37], [3.84, 11.02, 3.46], [2.71, 7.65, 6.15], [9.83, 7.2, 7.06], [10.14, 12.7, 12.3], [3.95, 4.96, 3.03], [0.13, 10.02, 4.14], [0.84, 8.02, 9.3], [9.66, 9.78, 3.6], [8.2, 4.97, 2.68], [11.42, 13.61, 5.43], [1.49, 11.29, 11.63], [9.3, 10.29, 6.34], [5.0, 12.57, 10.0], [0.19, 4.06, 9.8], [4.24, 13.25, 14.08], [14.34, 4.89, 5.74], [8.92, 14.32, 8.64], [9.27, 4.08, 13.52], [7.64, 3.89, 9.54], [0.11, 6.5, 13.39]]}}, "density": {"method": "The volume that VASP's r²SCAN+rVV10 gave after the learned potential's quench.", "known_error": "It was about 4% under the measured density in 32 chalcogenide glasses and films.", "g_per_cm3": 5.18}, "thermal_conductivity": {"method": "Calculated by the harmonic theory of Allen and Feldman, in r²SCAN+rVV10 without spin, by our plane-wave PAW DFT code. That relaxed the cell's atoms again at its volume, to 0.003 eV/Å, and found its force constants by perturbation theory, at 300 eV and Γ. They were interpolated to 4×4×4 wavevectors, with the long-ranged forces of the Born charges. A mode's diffusivity sums its couplings to the others by the heat flux, and we gave that sum's delta function a Gaussian's standard deviation of 0.38 meV, which is four spacings of the lower half of the modes. The modes have Bose–Einstein statistics, and the structure is frozen at every temperature. Anharmonicity, the long free paths of sound waves, any electrons' heat and a film's interfaces are left out.", "known_error": "It usually reads low, and it failed its check on changes. For about 35 chalcogenide glasses and films at room temperature, it gave a median of about 0.75 of the measured value, and 0.6 to 1.15 for eight in ten. Most bulk selenides read about 0.7, as did Ge₂Sb₂Te₅, the best-measured film, while one laboratory's films and two Te-rich glasses mostly read high. It followed the changes among bulk Ge–Ga–Se glasses, but among like tellurides it did worse than assuming none. Other temperatures are unchecked, and many such glasses soften or crystallise below 600 K.", "at_300_k_w_per_m_k": 0.132, "along_x_y_and_z_at_300_k_w_per_m_k": [0.12, 0.16, 0.115], "by_temperature_w_per_m_k": {"100 K": 0.121, "150 K": 0.127, "200 K": 0.13, "250 K": 0.131, "300 K": 0.132, "400 K": 0.133, "500 K": 0.133, "600 K": 0.133}}, "dielectric_response": {"method": "Perturbation theory in r²SCAN+rVV10 by our DFT code, on one shifted k-point, with the ions' part from the harmonic modes at Γ. One soft mode can dominate that part in a cell.", "known_error": "These weren't checked against measurements, and defect levels in a quenched cell's gap can inflate them. In 99 chalcogenide cells the electronic constant was a median 6% above that of a method in VASP, and the static one 9%. In this cell, the program warned that the k-points may be too few for this response.", "electronic_dielectric_constant": 15.5, "static_dielectric_constant": 21.9, "mean_born_charges_e": {"As": 0.22, "Ge": 1.7, "Te": -0.98}}, "run_times": ["r²SCAN+rVV10 relaxation, perturbation theory with a field and Allen–Feldman sums in our DFT code (98 atoms): 1,167 s on 16 vCPUs (AMD EPYC)."]}